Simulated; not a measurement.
{"formula": "PtPb", "space_group": "P6_3/mmc", "property": "relaxed structure and formation energy", "method": {"name": "r²SCAN", "program": "dft", "known_error": "On alloys and other crystals with few anions or none in our tests, it missed measured formation enthalpies by 0.05 eV per atom and volumes by 1.5% on average."}, "notes": ["A learned potential took the relaxation's first steps, and DFT finished it. No distortion of lower symmetry was looked for, except any that an order of spins or orbitals brings, so the crystal may be unstable against one.", "The values with spin–orbit coupling rest on a further run, with no atom moved. All the others leave it out. In our tests on four compounds of Pb, formation energies lay 0.12 eV per atom below measured enthalpies on average without the coupling, and 0.03 below with it.", "The hull is built from a list of measured and predicted phases of these elements, in the same method. Most of those were relaxed by a learned potential and then loosely by DFT, which in a few left the potential's cell as it was.", "In our tests the cohesive energies of 22 transition metals missed by 0.4 eV per atom on average, and a compound carries its elements' errors in proportion.", "Without spin–orbit coupling, which lowers free atoms of Tl, Pb, Bi and Po, the cohesive energy is too high.", "The states at the Fermi level are averaged over about 0.1 eV.", "The formation energy is relative to fcc Pt and fcc Pb.", "The relaxed crystal is itself among the listed phases, one from the Materials Project."], "structure": {"cell": {"a": 4.322, "c": 5.517}, "sites": [["Pt", "2a", 0, 0, 0], ["Pb", "2c", "1/3", "2/3", 0.25]], "relaxed_in": "r²SCAN", "before_relaxation": {"source": "a calculated one from the Materials Project", "space_group": "P6_3/mmc", "cell": {"a": 4.327, "c": 5.525}, "sites": [["Pt", "2a", 0, 0, 0], ["Pb", "2c", "1/3", "2/3", 0.25]]}}, "values": {"formation_energy_eV_per_atom": -0.306, "energy_above_hull_meV_per_atom": 0, "cohesive_energy_eV_per_atom": 4.56, "band_gap_eV": 0.0, "states_at_fermi_level_per_eV_per_atom": 0.47, "unenhanced_sommerfeld_coefficient_mJ_per_K2_per_mol_of_atoms": 1.12, "density_g_per_cm3": 14.97, "volume_Å3_per_atom": 22.32, "magnetic_order": "none", "formation_energy_with_spin_orbit_eV_per_atom": -0.225, "band_gap_with_spin_orbit_eV": 0.0, "states_at_fermi_level_with_spin_orbit_per_eV_per_atom": 0.49, "dimensions_of_bonding": 3, "is_polar": false, "nearest_neighbours_Å": {"Pt–Pt": 2.76, "Pt–Pb": 2.85}, "neighbours": {"Pt": "2 Pt at 2.76 Å and 6 Pb at 2.85 Å", "Pb": "6 Pt at 2.85 Å"}, "shortest_distances_of_other_pairs_Å": {"Pb–Pb": 3.72}, "lowest_mixture_of_other_formulas": [{"formula": "Pt3Pb4", "space_group": "R-3m", "share_of_atoms": 0.733, "formation_energy_eV_per_atom": -0.269, "structure_is_from": "Alexandria"}, {"formula": "Pt16Pb7", "space_group": "I-42m", "share_of_atoms": 0.267, "formation_energy_eV_per_atom": -0.188, "structure_is_by_analogy": true}], "energy_above_that_mixture_meV_per_atom": -59}, "measured": ["The measured enthalpy of formation is −0.36 ± 0.034 eV per atom, by direct synthesis calorimetry, taken here to be of the form with space group P6_3/mmc (Meschel et al., Journal of Alloys and Compounds, 2015).", "A measured enthalpy of formation is usually for about 298 K, and from the elements in their standard states. It includes zero-point motion and the heat that the compound and its elements take up from 0 K, which a calculated formation energy leaves out.", "Measured: formation enthalpy -69.39 kJ/mol (high-temperature direct synthesis calorimetry).", "Measured: formation enthalpy -69.39 kJ/mol, or -0.3596 eV/atom (high-temperature direct synthesis calorimetry).", "Measured: volume 21.49 Å³/atom (diffraction)."], "notes_on_the_results": {"notes": ["Learned potentials relaxed some other structures of this formula and put them higher, and DFT didn't calculate them, so one may still be lower. Of those with another symmetry than this one, the nearest are in space groups Pnma and P-1, and are estimated to lie about 95 and 105 meV per atom higher.", "No lower state came from starting with parallel spins."]}, "run_times": {"relaxation_and_ground_state": ["r²SCAN single point, 4 runs (4 atoms): from 3 s (448 k-points, light settings) to 10 s (448 k-points, spin-polarised, light settings) on 4 vCPUs (AMD EPYC), summing to 28 s.", "r²SCAN relaxation (4 atoms, 567 k-points, 5 steps): 12 s on 4 vCPUs (AMD EPYC).", "r²SCAN relaxation (4 atoms, 3,072 k-points, 6 steps): 24 s on 16 vCPUs (AMD EPYC).", "r²SCAN single point with band energies (4 atoms, 567 k-points, bands at 201 k-points): 13 s on 4 vCPUs (Intel Xeon).", "r²SCAN single point with density of states (4 atoms, 1,859 k-points): 37 s on 4 vCPUs (AMD EPYC).", "r²SCAN+SOC single point with density of states (4 atoms, 1,859 k-points): 18 s on 16 vCPUs (AMD EPYC).", "Together these used 17 vCPU-minutes."]}}